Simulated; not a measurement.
{"formula": "Sr8Sb5S", "space_group": "I-4", "property": "Bader charges", "method": {"name": "r²SCAN+rVV10, with Bader's analysis of the density", "program": "our DFT code", "known_error": "In our tests on over 100 crystals, our DFT code's and VASP's mean charges of an element differed by 0.01 e in the median, and by about 0.3 e at most, in perchlorates, where our DFT code's match a calculation with all the electrons."}, "notes": ["A Bader charge is not an oxidation state: in a salt it's usually smaller, and in an alloy it also counts how the atoms share the space.", "Our own script averages the atoms' charges, and gives any maximum of the density on a bond between two like atoms of a non-metal or metalloid to those atoms.", "Electrons between the atoms, as in an electride, count as an atom's unless the density has a maximum there.", "The values leave out spin–orbit coupling."], "structure": {"cell": {"a": 9.783, "c": 9.93}, "sites": [["Sr", "8g", 0.0659, 0.1913, 0.2981], ["Sr", "8g", 0.0763, 0.323, 0.9426], ["Sb", "2a", 0, 0, 0], ["Sb", "8g", 0.1266, 0.2514, 0.6212], ["S", "2c", 0, 0.5, 0.25]], "relaxed_in": "r²SCAN+rVV10", "starting_structure": "a calculated one from the Alexandria database"}, "values": {"mean_charges_e": {"Sr": 1.39, "Sb": -1.9, "S": -1.58}, "mean_basin_volumes_Å3": {"Sr": 21.3, "Sb": 52.9, "S": 40.0}}, "ground_state": {"method": "r²SCAN+rVV10", "program": "our DFT code", "energy_above_hull_meV_per_atom": 41, "magnetic_order": "none"}, "notes_on_the_results": {"notes": ["The remaining notes are on the crystal's structure and ground state.", "The ground state's Fermi level lies about 0.4 eV below a gap of about 1.5 eV, with 1 hole between them for every 14 atoms."]}, "run_times": {"this_property": ["Our DFT code, r²SCAN+rVV10 single point with Bader charges (14 atoms, 192 k-points): 23 s on 16 vCPUs (AMD EPYC)."]}}